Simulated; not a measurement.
{"formula": "Pd4CuSb", "space_group": "Cmmm", "property": "Bader charges", "method": {"name": "r²SCAN, with Bader's analysis of the density", "program": "our DFT code", "known_error": "In our tests on over 100 crystals, our DFT code's and VASP's mean charges of an element differed by 0.01 e in the median, and by about 0.3 e at most, in perchlorates, where our DFT code's match a calculation with all the electrons."}, "notes": ["A Bader charge is not an oxidation state: in a salt it's usually smaller, and in an alloy it also counts how the atoms share the space.", "Our own script averages the atoms' charges, and gives any maximum of the density on a bond between two like atoms of a non-metal or metalloid to those atoms.", "Electrons between the atoms, as in an electride, count as an atom's unless the density has a maximum there.", "The values leave out spin–orbit coupling."], "structure": {"cell": {"a": 4.333, "b": 9.854, "c": 4.31}, "sites": [["Pd", "4i", 0, 0.3434, 0], ["Pd", "4j", 0, 0.1566, 0.5], ["Cu", "2a", 0, 0, 0], ["Sb", "2c", 0.5, 0, 0.5]], "relaxed_in": "r²SCAN", "starting_structure": "a calculated one from the Alexandria database"}, "values": {"mean_charges_e": {"Pd": -0.25, "Cu": 0.28, "Sb": 0.71}, "mean_basin_volumes_Å3": {"Pd": 16.2, "Cu": 11.3, "Sb": 15.9}}, "ground_state": {"method": "r²SCAN", "program": "our DFT code", "energy_above_hull_meV_per_atom": 30, "magnetic_order": "none"}, "run_times": {"this_property": ["Our DFT code, r²SCAN single point with Bader charges (6 atoms, 900 k-points): 25 s on 4 vCPUs (AMD EPYC)."]}}